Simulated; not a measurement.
{"material": "amorphous SiO₂/largely crystalline HfO₂ with an oxide layer of 75% Dy and 25% Y", "family": "dipole layers between amorphous silica and largely crystalline hafnia", "design": {"dopant": "Y", "codopant": "Dy", "share": 75}, "added_cations_1e14_per_cm2": {"Dy": 5.44, "Y": 1.81}, "method": "Learned potentials made this structure. NEP89 quenched the two films, and PET-MAD relaxed them, and then, with every mass set to 25 u, melted the middle of the stack at 5000 K, held it at 3200 K for 4.5 ps, cooled it to 1400 K in 9 ps and then to 100 K, and relaxed it. r²SCAN in our DFT code at 500 eV (PAW, Γ point, dipole correction) then relaxed it for up to 12 steps, towards 0.12 eV/Å. Atoms tagged 0 stayed where the potentials put them, and those tagged 2 moved as one body. The undoped stacks' and crystalline oxides' values were calculated beforehand in our DFT code, with the same PAW files. A threshold shift is the vacuum step of a blank, which is the same stack with a layer of HfO₂, less this stack's. The learned potential is poor for open 4f shells, so it melted Y in place of Dy, and only the DFT relaxation tells the two apart. There Dy is trivalent, with its 4f electrons held in the core, so their levels are left out of the gap.", "check_against_measurements": "This method missed its check: for six elements, differences between mean shifts were 0.32 V off, where 0.25 was allowed and predicting no change gives 0.44. That supports a large change's direction, and not its size. The other quantities are unchecked. Measured with Dy alone, in other stacks: about −0.25 V from a 1 nm cap, of which an unknown share reached the interface (Van Elshocht et al., Journal of Vacuum Science and Technology B 27, 209, 2009). Measured with Y alone, in other stacks: −0.14 V for 0.1 nm of its oxide, and −0.22 V for 0.7 nm (Zheng et al., IEEE Transactions on Electron Devices, 2022).", "limits": "There is no silicon channel, gate metal or fixed charge, and the layer was put at the interface by hand. The potentials have no explicit long-range electrostatics. PET-MAD's energies favour large dipoles more than r²SCAN's do, so it probably exaggerates differences between layers. The slab's free faces can set its gap. The melt's height is fixed by an assumed volume for each oxide, which the added thickness mostly repeats.", "note": "This is one small glass. Its step scatters from glass to glass by 0.6 to 1.2 V, depending on the layer, so only the mean of many is a prediction. A state's shares are as our DFT code divides it among the atoms, and another division would give other shares.", "caution": "Some of these results are doubtful; see the notes after them.", "zero_of_the_shifts": "The blank only adds HfO₂ to HfO₂, which should shift nothing, yet its vacuum step lies 0.26 ± 0.05 V from that of the stack with no layer, for an unknown cause. So the zero of these shifts is unsure by about that much, and those from the blank were mostly more negative than the measured ones.", "threshold_shift_of_all_cells_V": {"mean": -0.321, "standard_error": 0.068, "cells": 128, "mean_from_the_stack_with_no_layer": -0.056}, "r2SCAN": {"vacuum_step_hafnia_less_silica_eV": -1.947, "slab_gap_eV": 3.79, "highest_filled_state_shares": {"O": 0.96, "Si": 0.02, "Hf": 0.01, "Dy": 0.01, "Y": 0.0}, "lowest_empty_state_shares": {"O": 0.39, "Si": 0.0, "Hf": 0.61, "Dy": 0.0, "Y": 0.0}, "threshold_shift_V": 0.354, "largest_force_left_eV_per_angstrom": 0.175, "dopants": {"Dy": {"effective_coordination_number": 5.01, "oxygen_bond_angstrom": 2.242, "share_of_its_oxygens_on_Si": 0.65, "share_of_its_oxygens_on_Hf": 0.39}, "Y": {"effective_coordination_number": 7.51, "oxygen_bond_angstrom": 2.369, "share_of_its_oxygens_on_Si": 0.38, "share_of_its_oxygens_on_Hf": 0.62}}, "Si_O_Si_bridges": 39, "oxygens_on_one_Si": 18, "O_O_bonds": 0}, "structure_from_the_learned_potentials": {"cell_angstrom": [10.5, 10.5, 29.0], "elements": "O O O Si O O Si O O Si Si Si O O Si Si O Si O Si O Si Si Si O O Si O Si O O O Si Si O O Si O O Si O O Si O O O O O O O O O O Si O Si Si O O Si O O O O O O O O Si O O O O O O O Hf Hf Hf Hf Hf Hf O Hf O Hf O O O O Hf O Hf O O O Hf O O Hf O O O O O O Hf Hf O O O O Hf Hf O O O O O O O O O O Hf O O O O O Hf Hf Hf Hf O Hf O Hf O O O O O Hf O O O O Dy O Dy O O O O Dy O Dy Y Dy O O Dy Y", "tags": "10010000100000111011110111110010001010000100001011110011000110000111010121122221211111121222112222112211111121212121211121222121221122221212122111111111111111111111", "positions_angstrom": [[2.136, 6.134, 13.573], [1.394, 6.51, 7.304], [8.62, 4.161, 5.047], [9.856, 7.743, 10.841], [8.257, 10.079, 8.586], [5.277, 7.773, 5.518], [3.845, 8.242, 6.086], [9.301, 0.424, 6.485], [7.056, 10.089, 10.97], [4.896, 7.31, 8.797], [1.675, 0.043, 8.672], [8.517, 4.153, 8.175], [9.757, 8.275, 7.218], [2.667, 0.768, 7.635], [8.432, 10.379, 10.181], [7.745, 2.794, 10.381], [7.179, 3.224, 11.833], [6.628, 7.547, 6.372], [4.86, 6.11, 9.824], [3.426, 1.04, 10.941], [4.071, 2.074, 9.833], [9.758, 0.457, 15.614], [4.367, 3.67, 6.089], [5.609, 9.32, 11.071], [9.605, 9.38, 10.7], [8.499, 3.837, 14.148], [7.849, 8.754, 16.603], [0.61, 7.532, 11.852], [2.022, 5.938, 5.922], [6.277, 7.185, 7.939], [5.802, 8.171, 12.16], [3.202, 4.806, 5.955], [3.911, 0.792, 6.625], [8.727, 9.536, 7.136], [6.54, 2.454, 9.377], [3.847, 7.892, 7.69], [1.142, 7.422, 13.352], [3.892, 2.138, 5.667], [4.679, 3.568, 7.679], [0.535, 7.675, 8.025], [0.061, 2.708, 6.215], [6.683, 9.271, 15.635], [7.195, 4.681, 5.717], [7.486, 8.92, 6.305], [1.434, 8.998, 8.268], [0.747, 5.16, 5.205], [9.663, 5.068, 16.343], [3.81, 9.864, 5.844], [10.424, 7.145, 9.424], [8.682, 1.469, 10.57], [4.621, 10.103, 14.485], [2.806, 1.576, 12.309], [7.202, 4.192, 7.255], [10.064, 4.243, 5.866], [6.356, 2.06, 20.039], [3.168, 6.03, 14.824], [5.148, 2.332, 8.607], [7.341, 6.294, 5.656], [0.371, 0.977, 8.471], [7.066, 3.777, 13.368], [2.285, 0.154, 10.151], [2.702, 7.331, 5.332], [9.688, 4.899, 7.318], [8.979, 2.593, 8.291], [5.714, 4.137, 5.239], [8.535, 6.995, 11.337], [6.699, 5.355, 13.294], [8.246, 4.311, 9.784], [9.943, 1.676, 7.34], [5.159, 8.7, 9.658], [5.21, 1.019, 7.621], [4.598, 0.015, 11.486], [9.96, 0.962, 23.953], [7.534, 9.318, 18.092], [8.591, 1.042, 14.721], [1.211, 3.356, 21.937], [2.963, 4.773, 22.419], [1.211, 2.11, 23.525], [8.216, 7.355, 23.528], [10.012, 5.53, 18.216], [6.463, 4.774, 22.418], [8.193, 2.974, 19.927], [4.446, 1.941, 18.447], [7.925, 8.397, 19.894], [0.823, 7.203, 18.273], [6.297, 0.727, 18.488], [9.939, 9.555, 20.132], [8.222, 8.604, 21.946], [10.08, 2.087, 20.224], [1.212, 5.883, 22.138], [9.963, 10.019, 22.431], [1.214, 8.605, 21.945], [1.203, 3.394, 19.86], [10.075, 4.638, 20.236], [9.966, 8.651, 23.908], [2.962, 8.653, 23.901], [8.212, 2.108, 23.523], [2.96, 3.405, 23.894], [1.394, 4.618, 18.245], [4.666, 8.62, 15.858], [9.961, 3.404, 23.899], [4.711, 0.635, 22.135], [8.667, 6.821, 18.998], [6.359, 9.837, 20.273], [6.262, 7.298, 19.888], [4.703, 7.318, 17.712], [4.678, 8.492, 19.625], [2.95, 6.014, 18.051], [4.714, 5.887, 22.13], [6.487, 1.513, 16.607], [6.46, 3.404, 23.889], [2.989, 7.223, 19.696], [2.96, 10.021, 22.427], [2.992, 0.579, 17.678], [2.967, 6.21, 23.947], [6.492, 4.548, 20.205], [8.214, 0.631, 22.139], [0.675, 0.083, 15.053], [7.824, 7.164, 16.476], [1.615, 1.748, 18.765], [2.962, 0.965, 23.95], [8.272, 1.248, 18.763], [1.21, 0.633, 22.14], [4.709, 3.361, 21.935], [6.462, 10.022, 22.427], [3.185, 1.577, 16.036], [6.464, 6.211, 23.946], [9.304, 9.438, 16.25], [8.218, 3.355, 21.937], [8.214, 5.884, 22.135], [10.25, 0.735, 18.77], [4.826, 3.434, 19.815], [4.71, 2.11, 23.519], [4.715, 7.357, 23.525], [9.963, 6.209, 23.951], [9.964, 4.77, 22.423], [9.969, 1.479, 16.87], [1.214, 7.356, 23.529], [6.651, 4.494, 16.359], [6.465, 8.653, 23.899], [2.956, 9.743, 20.216], [4.713, 8.609, 21.943], [6.46, 0.964, 23.947], [1.35, 8.555, 19.751], [6.06, 2.761, 14.15], [3.573, 4.553, 15.198], [4.51, 4.663, 18.17], [10.364, 7.256, 14.396], [2.632, 0.372, 14.096], [2.993, 4.254, 20.338], [6.476, 0.612, 14.331], [1.947, 8.691, 13.925], [1.159, 9.832, 18.144], [2.917, 9.415, 16.395], [2.375, 6.616, 16.204], [8.575, 5.999, 14.705], [8.415, 4.072, 18.316], [8.309, 3.074, 16.244], [6.602, 5.816, 18.08], [4.838, 3.213, 16.178], [4.758, 9.892, 18.073], [4.423, 7.065, 14.729], [6.478, 6.335, 11.359], [0.989, 8.456, 16.078]]}, "structure_after_r2SCAN": {"cell_angstrom": [10.5, 10.5, 29.0], "elements": "O O O Si O O Si O O Si Si Si O O Si Si O Si O Si O Si Si Si O O Si O Si O O O Si Si O O Si O O Si O O Si O O O O O O O O O O Si O Si Si O O Si O O O O O O O O Si O O O O O O O Hf Hf Hf Hf Hf Hf O Hf O Hf O O O O Hf O Hf O O O Hf O O Hf O O O O O O Hf Hf O O O O Hf Hf O O O O O O O O O O Hf O O O O O Hf Hf Hf Hf O Hf O Hf O O O O O Hf O O O O Dy O Dy O O O O Dy O Dy Y Dy O O Dy Y", "tags": "10010000100000111011110111110010001010000100001011110011000110000111010121122221211111121222112222112211111121212121211121222121221122221212122111111111111111111111", "positions_angstrom": [[2.021, 6.146, 13.454], [1.394, 6.51, 7.304], [8.62, 4.161, 5.047], [9.753, 7.733, 10.761], [8.257, 10.079, 8.586], [5.277, 7.773, 5.518], [3.845, 8.242, 6.086], [9.301, 0.424, 6.485], [7.092, 10.186, 10.979], [4.896, 7.31, 8.797], [1.675, 0.043, 8.672], [8.517, 4.153, 8.175], [9.757, 8.275, 7.218], [2.667, 0.768, 7.635], [8.481, 10.412, 10.157], [7.765, 2.755, 10.336], [7.12, 2.989, 11.794], [6.628, 7.547, 6.372], [4.803, 6.128, 9.834], [3.409, 1.109, 10.92], [4.052, 2.138, 9.822], [9.461, 0.395, 15.456], [4.367, 3.67, 6.089], [5.641, 9.427, 11.041], [9.617, 9.385, 10.675], [8.35, 3.788, 14.054], [7.589, 8.772, 16.422], [0.467, 7.45, 11.778], [2.022, 5.938, 5.922], [6.277, 7.185, 7.939], [5.823, 8.434, 12.289], [3.202, 4.806, 5.955], [3.911, 0.792, 6.625], [8.727, 9.536, 7.136], [6.564, 2.383, 9.334], [3.847, 7.892, 7.69], [0.978, 7.389, 13.28], [3.892, 2.138, 5.667], [4.679, 3.568, 7.679], [0.535, 7.675, 8.025], [0.061, 2.708, 6.215], [6.482, 9.386, 15.441], [7.195, 4.681, 5.717], [7.486, 8.92, 6.305], [1.434, 8.998, 8.268], [0.747, 5.16, 5.205], [9.449, 5.096, 16.23], [3.81, 9.864, 5.844], [10.362, 7.119, 9.378], [8.773, 1.477, 10.524], [4.424, 10.215, 14.392], [2.75, 1.6, 12.277], [7.202, 4.192, 7.255], [10.064, 4.243, 5.866], [6.129, 2.078, 19.964], [3.042, 6.067, 14.714], [5.148, 2.332, 8.607], [7.341, 6.294, 5.656], [0.371, 0.977, 8.471], [6.934, 3.649, 13.264], [2.335, 0.143, 10.135], [2.702, 7.331, 5.332], [9.688, 4.899, 7.318], [8.979, 2.593, 8.291], [5.714, 4.137, 5.239], [8.359, 7.08, 11.198], [6.531, 5.22, 13.118], [8.23, 4.284, 9.789], [9.943, 1.676, 7.34], [5.213, 8.671, 9.709], [5.21, 1.019, 7.621], [4.68, 0.162, 11.452], [9.745, 0.976, 23.803], [7.285, 9.31, 17.924], [8.271, 0.936, 14.559], [0.996, 3.369, 21.787], [2.748, 4.786, 22.268], [0.995, 2.124, 23.375], [8.001, 7.368, 23.378], [9.805, 5.531, 18.089], [6.248, 4.788, 22.267], [7.966, 2.965, 19.789], [4.154, 1.862, 18.464], [7.712, 8.41, 19.728], [0.64, 7.192, 18.138], [6.061, 0.735, 18.426], [9.738, 9.55, 20.01], [8.007, 8.618, 21.795], [9.869, 2.122, 20.08], [0.997, 5.897, 21.988], [9.748, 10.033, 22.281], [0.999, 8.618, 21.794], [0.991, 3.399, 19.706], [9.873, 4.667, 20.097], [9.751, 8.665, 23.757], [2.747, 8.667, 23.751], [7.997, 2.122, 23.373], [2.745, 3.419, 23.743], [1.183, 4.609, 18.1], [4.483, 8.729, 15.776], [9.746, 3.418, 23.748], [4.496, 0.648, 21.984], [8.467, 6.866, 18.79], [6.134, 9.816, 20.145], [6.069, 7.295, 19.733], [4.479, 7.311, 17.588], [4.471, 8.466, 19.465], [2.759, 5.989, 17.923], [4.499, 5.901, 21.98], [6.328, 1.74, 16.75], [6.244, 3.418, 23.739], [2.786, 7.215, 19.566], [2.745, 10.035, 22.277], [2.755, 0.589, 17.58], [2.752, 6.224, 23.796], [6.281, 4.557, 20.053], [7.999, 0.645, 21.988], [0.406, 0.09, 14.922], [7.487, 7.186, 16.279], [1.358, 1.75, 18.615], [2.746, 0.978, 23.799], [8.048, 1.153, 18.794], [0.994, 0.646, 21.99], [4.494, 3.375, 21.784], [6.246, 10.036, 22.276], [2.952, 1.616, 15.96], [6.248, 6.225, 23.795], [9.081, 9.362, 16.088], [8.002, 3.369, 21.786], [7.999, 5.898, 21.984], [10.012, 0.722, 18.654], [4.608, 3.439, 19.671], [4.495, 2.124, 23.369], [4.5, 7.371, 23.374], [9.747, 6.223, 23.8], [9.748, 4.784, 22.272], [9.626, 1.389, 16.749], [0.998, 7.37, 23.379], [6.48, 4.554, 16.118], [6.25, 8.667, 23.748], [2.75, 9.748, 20.054], [4.498, 8.623, 21.792], [6.244, 0.978, 23.797], [1.149, 8.551, 19.605], [5.946, 2.594, 14.041], [3.508, 4.595, 15.011], [4.318, 4.618, 17.985], [10.194, 7.2, 14.307], [2.399, 0.4, 14.053], [2.78, 4.291, 20.185], [6.294, 0.37, 13.674], [1.743, 8.694, 13.832], [0.936, 9.818, 18.011], [2.689, 9.464, 16.231], [2.193, 6.586, 16.079], [8.36, 5.948, 14.622], [8.209, 4.05, 18.168], [8.055, 3.024, 16.112], [6.394, 5.796, 17.896], [4.683, 3.162, 15.973], [4.557, 9.868, 17.886], [4.253, 7.159, 14.646], [6.307, 6.499, 11.407], [0.778, 8.446, 15.966]]}, "notes_on_the_results": {"known_limit": "Where our DFT code holds a lanthanide's 4f shell in the core, it uses pslibrary's PAW files with an added f projector. That projector was set by agreement with VASP, so a repeat in VASP isn't wholly independent. "}, "run_times": ["melt and quench of 2 cells with the learned potential PET-MAD, 64 runs (164 atoms): 2,912 to 4,964 s each on 4 vCPUs (AMD EPYC, Intel Xeon).", "r²SCAN relaxation in our DFT code, 128 runs (164 atoms): 131 to 1,145 s each on 16 vCPUs (AMD EPYC, Intel Xeon).", "HSE06 single point in our DFT code, 4 runs (164 atoms): 548 to 1,209 s each on 16 vCPUs (AMD EPYC, Intel Xeon)."]}